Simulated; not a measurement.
{"formula": "SrHfO3", "space_group": "Pm-3m", "property": "Seebeck coefficient against doping and temperature", "of": {"carriers": "electrons"}, "method": {"name": "Boltzmann equation at a constant relaxation time, on r²SCAN's bands with spin–orbit coupling", "program": "The DFT code and BoltzTraP2 26.3.1"}, "notes": ["BoltzTraP2 interpolated the bands from 142 k-points that symmetry leaves distinct, and misses further points near the edges by about 1 meV.", "Each mass is that of one parabolic band with as many electrons and the same conductivity or Seebeck coefficient.", "While one sign of carrier conducts, the coefficient depends on how the relaxation time changes with energy, and not on its length. The second set of values has scattering in proportion to the density of states, which in doped crystals missed measurements by more, nearly always falling short, and sometimes had the wrong sign.", "Doping only moves the Fermi level in the static crystal's bands, which is crude at 10²¹ per cm³. Phonon drag and polarons are left out, and whether the crystal can be so doped or so heated isn't calculated.", "The remaining notes are on the crystal's structure and ground state.", "The gap in r²SCAN is typically 20 to 30% too narrow, by our tests."], "caution": "Some of these results are doubtful; see the notes after them.", "structure": {"cell": {"a": 4.118}, "sites": [["Sr", "1a", 0, 0, 0], ["Hf", "1b", 0.5, 0.5, 0.5], ["O", "3c", 0, 0.5, 0.5]], "relaxed_in": "r²SCAN", "starting_structure": "a calculated one from the Materials Project"}, "values": {"net_doping_per_cm3": [1e+18, 1e+19, 1e+20, 1e+21], "seebeck_coefficient_microvolt_per_K": {"300 K": [-481, -287, -119, -40], "600 K": [-583, -386, -201, -78], "900 K": [-647, -450, -259, -112]}, "seebeck_coefficient_with_scattering_by_density_of_states_microvolt_per_K": {"300 K": [-422, -231, -78, -17], "600 K": [-519, -323, -143, -36], "900 K": [-577, -379, -191, -57]}, "conductivity_over_relaxation_time_1e18_per_ohm_m_s": {"300 K": [0.051, 0.51, 5.0, 45], "600 K": [0.049, 0.49, 4.8, 45], "900 K": [0.048, 0.47, 4.7, 44]}, "fermi_level_above_the_conduction_band_bottom_eV": {"300 K": [-0.08, -0.02, 0.08, 0.33], "600 K": [-0.21, -0.09, 0.05, 0.32], "900 K": [-0.38, -0.2, 0.0, 0.3]}, "conductivity_mass_in_electron_masses": {"300 K": [0.55, 0.55, 0.57, 0.63], "600 K": [0.57, 0.57, 0.58, 0.63], "900 K": [0.59, 0.59, 0.6, 0.64]}, "seebeck_mass_in_electron_masses": {"300 K": [0.91, 0.92, 0.97, 1.3], "600 K": [1.0, 1.0, 1.0, 1.4], "900 K": [1.1, 1.1, 1.1, 1.4]}, "highest_power_factor_over_relaxation_time_1e10_W_per_m_K2_s": {"300 K": 7.2, "600 K": 27, "900 K": 55}, "doping_at_that_power_factor_per_cm3": {"300 K": 1e+21, "600 K": 1e+21, "900 K": 1e+21}, "seebeck_coefficient_at_that_power_factor_microvolt_per_K": {"300 K": -40, "600 K": -78, "900 K": -112}, "with_a_coefficient_of_at_least_100_microvolt_per_K": {"highest_power_factor_over_relaxation_time_1e10_W_per_m_K2_s": {"300 K": 7.1, "600 K": 25}, "doping_at_that_power_factor_per_cm3": {"300 K": 1e+20, "600 K": 5e+20}, "seebeck_coefficient_at_that_power_factor_microvolt_per_K": {"300 K": -113, "600 K": -101}}, "gap_of_these_bands_eV": 4.28}, "ground_state": {"method": "r²SCAN", "program": "dft", "energy_above_hull_meV_per_atom": 39, "magnetic_order": "none"}, "notes_on_the_results": {"notes": ["The bands have a gap of 4.28 eV, against a gap of 4.37 eV without spin–orbit coupling.", "Within 0.3 eV of their bottom, the conduction bands have minima at Γ (one valley, shared by 2 bands) and at Γ (one valley, 0.26 eV higher).", "The highest power factor is sought among the dopings of 10¹⁷ to 10²¹ per cm³ that give the coefficient the carriers' own sign, and leave the Fermi level within 0.5 eV of the gap. At 300, 600 and 900 K it is still rising at one of those limits. At 300 and 600 K its coefficient is under 100 μV/K in size, so the carriers' own conduction of heat would leave a poor thermoelectric.", "The remaining notes are on the crystal's structure and ground state.", "The crystal lies 39 meV per atom above another structure of this formula, one from the Materials Project in space group Pnma."], "on_the_method": {"known_error": "In our only tests with gaps over 1 eV in r²SCAN, on three oxides and TiCoSb, whose gaps reach 2.2 eV, it fell short of all 14 measured coefficients, typically by a third."}}, "run_times": {"this_property": ["r²SCAN+SOC single point with band energies, 2 runs (5 atoms, 128 k-points): 8 s (bands at 35 k-points) and 10 s (bands at 18 k-points) on 4 vCPUs (AMD EPYC).", "r²SCAN+SOC single point with band energies (5 atoms, 128 k-points, bands at 129 k-points): 12 s on 16 vCPUs (AMD EPYC).", "BoltzTraP2, band interpolation and Boltzmann transport (5 atoms, 10 bands, 142 irreducible k-points): 8 s on 4 vCPUs (AMD EPYC).", "BoltzTraP2, band interpolation and search for valleys (5 atoms, 10 bands, 142 irreducible k-points): 4 s on 4 vCPUs (AMD EPYC).", "Together these used 5.2 vCPU-minutes."]}}